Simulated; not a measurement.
{"formula": "Rb2LiNbCl6", "space_group": "C2/m", "property": "magnetic ground state among collinear orders", "method": {"name": "r²SCAN+rVV10", "program": "dft", "known_error": "On insulators without a U in our tests, it told rightly whether a magnet has a net moment or is an antiferromagnet in 124 of 135, missed measured ordered moments by 0.4 μB on average, and gave an order to 9 of 22 that really have none. Its competing phases and elements may have used any of our builds. Put on one zero, their energies agreed within 0.13 meV per atom in nine of ten, but about one magnetic run in fifty ended in another state."}, "notes": ["The moments are spins alone, and a site's is that within a sphere whose radius is about 0.4 of its atom's shortest bond. That holds only a third to three quarters of a 4d or 5d ion's spin.", "A label such as Nb1 counts that element's sites, in the structure's order.", "Without a U, the gap in r²SCAN+rVV10 of a compound with moments on an open d shell can be several times too narrow."], "caution": "Some of these results are doubtful; see the notes after them.", "structure": {"cell": {"a": 12.253, "b": 7.032, "c": 12.441, "beta": 108.63}, "sites": [["Rb", "4i", 0.1234, 0, 0.3801], ["Rb", "4i", 0.2967, 0, 0.8699], ["Li", "4i", 0.4101, 0, 0.238], ["Nb", "2a", 0, 0, 0], ["Nb", "2d", 0, 0.5, 0.5], ["Cl", "4i", 0.1972, 0, 0.1393], ["Cl", "4i", 0.3825, 0, 0.6323], ["Cl", "8j", 0.0578, 0.2477, 0.8864], ["Cl", "8j", 0.1244, 0.2533, 0.6207]], "relaxed_in": "r²SCAN+rVV10", "starting_structure": "a calculated one from the Alexandria database"}, "values": {"magnetic_order": "antiferromagnetic", "kind_of_order_is_decided_in_this_method": false, "net_moment_μB_per_formula_unit": 0.0, "site_moments_μB": {"Nb1": [1.25, -1.25], "Nb2": [1.22, -1.22]}, "list_of_orders_from_another_structure_or_filling": [{"order": "the ground state's order (spins opposed in 2/3 of the Nb–Nb pairs at 7.05 Å and 1/3 at 7.14 Å)", "energy_meV_per_magnetic_atom": -53}, {"order": "spins opposed in 1/3 of the Nb–Nb pairs at 7.05 Å and half at 7.14 Å", "energy_meV_per_magnetic_atom": -52}, {"order": "spins opposed in 2/3 of the Nb–Nb pairs at 7.05 Å and 2/3 at 7.14 Å", "energy_meV_per_magnetic_atom": -49}, {"order": "spins opposed in 2/3 of the Nb–Nb pairs at 7.05 Å and half at 7.14 Å", "energy_meV_per_magnetic_atom": -48}, {"order": "parallel spins", "energy_meV_per_magnetic_atom": 0}]}, "ground_state": {"method": "r²SCAN+rVV10", "program": "dft", "energy_above_hull_meV_per_atom": 21}, "notes_on_the_results": {"notes": ["By their coarse meshes of k-points, the list's energies can be several meV off.", "The crystal's relaxation began in space group R-3m with 20 atoms in the primitive cell, and didn't keep that symmetry.", "The magnetic order is undecided, since the lowest states are too close to rank with confidence. One of them has a net moment of 2.0 μB per formula unit, and the values are for another. Spins are parallel out to 7.03 Å, and opposed in all of the Nb1–Nb1 pairs at 7.06 Å and in all of the Nb2–Nb2 pairs at 7.06 Å. The spins form alternating (100) layers, 5.8 Å apart. With its spins parallel, the net moment is 2.00 μB per formula unit, which counts the spin outside the spheres too.", "This is the lowest state found from ten collinear starts. The list's distances and energies, per Nb, are from rougher runs with fewer k-points, on the structure to which parallel spins first relaxed. With the two compared states relaxed and with the full k-points, this state lies 0.8 meV per Nb below parallel spins. The list leaves out further states, from +3.5 up. In the list, the state at 0 is a metal.", "The starting structure's symmetry leaves electrons in a partly filled degenerate level, which this order's lower symmetry splits. Parallel spins weren't found with the same distortion, so the small difference between the two may hold more than a coupling of the spins.", "The list is from before parallel spins gained 58 meV per Nb, so its differences hold much of that gain, and aren't couplings of the spins."]}}